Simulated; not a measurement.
{"material": "amorphous N₅₀Si₄₀H₁₀ at 2.869 g/cm³", "nominal_atomic_percent": {"H": 10.0, "N": 50.0, "Si": 40.0}, "how_its_cells_were_made": "Learned potentials (NEPs) cooled 6 melts of about 110 atoms (starting temperature 4000 K) at 8.8 to 35 K/ps, at the stated density. Of several coolings of each, the amorphous one of lowest energy was annealed by the learned potential PET-MAD. The amorphous ones were 3 from NEP89 and 3 from the NEP fitted to PBEsol. VASP, in r²SCAN+rVV10 without spin, then relaxed each glass's atoms at 0 K. Springs hindered gas molecules from forming while it was hot. The density is an input. So fast a quench leaves far more dangling bonds than a real film has, and the composition may really crystallise or unmix.", "cell": "Number 1 of 6. One cell's values scatter about the glass's.", "atoms_in_the_cell": {"H": 11, "N": 55, "Si": 44}, "structure": {"method": "A learned potential's quench, last relaxed in r²SCAN+rVV10 by our DFT code.", "cubic_cell_side_angstrom": 10.53, "positions_angstrom": {"H": [[5.55, 0.94, 9.88], [6.97, 2.31, 0.13], [8.87, 4.44, 6.51], [5.47, 0.68, 3.38], [0.85, 4.44, 0.44], [1.91, 8.19, 1.53], [6.94, 10.3, 1.6], [5.3, 9.23, 4.4], [1.29, 2.66, 2.77], [5.51, 3.14, 1.47], [4.13, 6.69, 5.78]], "N": [[1.12, 5.08, 1.17], [9.45, 5.58, 3.0], [8.39, 3.04, 2.24], [3.98, 9.04, 10.14], [3.47, 8.04, 7.63], [8.48, 4.33, 10.14], [3.11, 10.51, 6.05], [4.45, 2.25, 7.38], [0.39, 3.08, 3.02], [5.4, 7.27, 2.77], [6.84, 5.21, 1.86], [2.39, 7.41, 1.97], [7.12, 6.24, 7.1], [6.86, 1.22, 6.46], [8.82, 2.11, 4.74], [10.17, 10.32, 8.14], [0.3, 8.11, 3.47], [1.61, 5.49, 3.88], [3.38, 1.97, 2.1], [8.02, 8.17, 3.53], [9.33, 7.73, 8.09], [9.42, 9.31, 0.03], [1.02, 8.66, 6.43], [9.36, 1.5, 10.5], [5.1, 10.17, 7.85], [1.5, 10.44, 0.82], [2.84, 2.62, 4.69], [2.94, 6.18, 9.8], [4.88, 4.2, 3.56], [3.96, 9.81, 2.29], [1.96, 3.44, 8.22], [5.67, 1.56, 3.86], [6.51, 8.24, 8.89], [6.57, 9.44, 1.18], [9.31, 2.32, 7.74], [0.71, 1.17, 6.04], [9.43, 6.73, 5.54], [7.33, 4.92, 4.55], [2.61, 0.66, 8.81], [4.04, 5.33, 1.29], [9.76, 0.41, 2.51], [5.02, 0.94, 0.22], [3.01, 8.1, 4.52], [1.65, 0.19, 3.66], [1.35, 8.45, 9.36], [4.43, 4.96, 7.79], [7.61, 0.02, 8.96], [4.07, 3.45, 9.95], [9.62, 9.85, 5.09], [7.67, 7.33, 0.62], [5.98, 5.58, 9.75], [7.34, 9.05, 6.43], [0.52, 3.87, 5.99], [6.99, 3.71, 7.88], [1.14, 6.21, 7.55]], "Si": [[7.61, 8.98, 10.2], [8.01, 4.61, 2.95], [4.21, 2.59, 3.53], [7.6, 7.81, 7.59], [1.82, 7.23, 3.58], [9.44, 7.15, 3.82], [4.8, 8.71, 8.62], [2.36, 9.8, 9.89], [6.97, 7.84, 2.13], [2.24, 7.15, 8.58], [2.05, 4.21, 5.12], [7.95, 9.44, 4.83], [6.75, 10.36, 7.47], [10.03, 2.4, 6.08], [0.66, 4.5, 7.64], [3.67, 3.47, 8.29], [3.8, 0.66, 7.5], [5.78, 4.25, 5.05], [10.49, 7.29, 6.81], [0.08, 10.14, 6.49], [9.52, 2.09, 3.14], [4.03, 5.27, 6.09], [6.15, 5.18, 8.1], [8.18, 5.58, 5.88], [9.07, 0.94, 8.82], [2.13, 1.07, 5.1], [6.07, 2.68, 6.81], [10.15, 0.18, 0.83], [4.35, 5.18, 10.14], [7.36, 5.65, 0.25], [2.51, 6.05, 0.95], [0.46, 4.8, 2.73], [8.77, 3.88, 8.39], [5.22, 5.52, 2.44], [0.09, 9.86, 3.65], [2.75, 8.79, 6.14], [8.3, 2.8, 0.51], [4.36, 8.53, 3.47], [2.57, 0.37, 2.2], [1.52, 2.03, 9.23], [4.84, 9.9, 0.83], [10.21, 8.86, 9.1], [4.45, 2.44, 0.75], [7.2, 1.19, 4.77]]}}, "density": {"method": "It's an input.", "g_per_cm3": 2.87}, "pressure": {"method": "The static pressure at that density, in r²SCAN+rVV10 by our DFT code.", "known_error": "It was within 1.5 GPa of VASP's in 19 films. It depends on the quench, and isn't a prediction of a deposited film's stress.", "gpa": -5.1}, "thermal_conductivity": {"method": "Calculated by the harmonic theory of Allen and Feldman, in r²SCAN+rVV10 without spin, by our plane-wave PAW DFT code. That relaxed the cell's atoms again at its volume, to 0.003 eV/Å, and found its force constants by perturbation theory, at 500 eV and the k-point (¼, ¼, ¼). They were interpolated to 4×4×4 wavevectors, with the long-ranged forces of the Born charges. A mode's diffusivity sums its couplings to the others by the heat flux, and we gave that sum's delta function a Gaussian's standard deviation of 1.7 meV, which is four spacings of the lower half of the modes. The modes have Bose–Einstein statistics, and the structure is frozen at every temperature. Anharmonicity, the long free paths of sound waves, any electrons' heat and a film's interfaces are left out.", "known_error": "It failed its check, and can read far too low. For 17 films of silicon nitride, silicon and carbon at room temperature, it gave a median 0.7 of the measured value, and 0.4 to 1.0 for eight in ten. It told them apart no better than one constant does. Hydrogenated silicon came out at a third of the measured value, and a bulk diamond-like carbon at under a tenth. Three carbon films read 0.8 to 1.5 at room temperature, and 0.4 to 0.9 at 100 K.", "cautions": ["Some of these results are doubtful; see the notes after them."], "at_300_k_w_per_m_k": 1.38, "along_x_y_and_z_at_300_k_w_per_m_k": [1.38, 1.38, 1.39], "by_temperature_w_per_m_k": {"100 K": 0.503, "150 K": 0.818, "200 K": 1.06, "250 K": 1.25, "300 K": 1.38, "400 K": 1.56, "500 K": 1.67, "600 K": 1.74}, "notes_on_the_results": {"cautions": ["In this cell, halving or doubling the Gaussian changes the value at 100 K by 22%."]}}, "dielectric_response": {"method": "Perturbation theory in r²SCAN+rVV10 by our DFT code, on a shifted 2×2×2 mesh, with the ions' part from the harmonic modes at Γ. One soft mode can dominate that part in a cell.", "known_error": "These weren't checked against measurements, and defect levels in a quenched cell's gap can inflate them. In 16 cells the electronic constant was a median 7% above that of a method in VASP, and the static one 11%.", "electronic_dielectric_constant": 4.45, "static_dielectric_constant": 8.69, "mean_born_charges_e": {"H": -0.03, "N": -2.5, "Si": 3.14}}, "run_times": ["r²SCAN+rVV10 relaxation, perturbation theory with a field and Allen–Feldman sums in our DFT code (110 atoms): 613 s on 16 vCPUs (AMD EPYC)."]}